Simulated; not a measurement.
{"formula": "NaPd(SO4)2", "space_group": "C2/m", "property": "refractive index and optical absorption", "method": {"name": "r²SCAN by independent particles, moved to HSE06's gap, without excitons, local fields, phonons or spin–orbit coupling", "program": "dft", "known_error": "We have no test on magnets, and in our tests on 54 other crystals with direct gaps over 1.2 eV, it missed the refractive index measured below the gap by 3% on average."}, "notes": ["The onsets share the error of HSE06's gap. In our one test on a magnet of a 4d or 5d metal HSE06's gap was about 2 eV wider than the measured one, and in 44 magnetic insulators of 3d metals it missed by 0.7 eV on average.", "The remaining notes are on the crystal's structure and ground state.", "r²SCAN can choose the wrong magnetic order, or give one to a crystal that really has none."], "caution": "Some of these results are doubtful; see the notes after them.", "values": {"refractive_index_at_long_wavelengths": 1.93, "electronic_permittivity": 3.74, "refractive_index_at_589_nm": 2.09, "refractive_index_at_589_nm_by_polarisation": {"at 44° from c": 1.92, "at 45° from a": 2.16, "along b": 2.19}, "birefringence_at_long_wavelengths": 0.191, "birefringence_at_589_nm": 0.267, "abbe_number": null, "onset_of_direct_absorption_at_1_per_μm_eV": 2.52, "onset_above_band_gap_eV": 0.51, "onset_of_direct_absorption_at_10_per_μm_eV": 2.78, "direct_absorption_at_589_nm_per_μm": 0.086, "efficiency_of_an_ideal_solar_cell_0.5_μm_thick_by_direct_absorption_percent": 9.9}, "structure": {"cell": {"a": 8.28, "b": 5.156, "c": 7.108, "beta": 91.53}, "sites": [["Na", "2a", 0, 0, 0], ["Pd", "2c", 0, 0, 0.5], ["S", "4i", 0.361, 0, 0.2842], ["O", "4i", 0.2659, 0, 0.4534], ["O", "4i", 0.274, 0, 0.106], ["O", "8j", 0.0285, 0.2635, 0.7129]], "relaxed_in": "r²SCAN", "starting_structure": "a calculated one from the Alexandria database"}, "ground_state": {"method": "r²SCAN", "program": "dft", "energy_above_hull_meV_per_atom": 2, "magnetic_order": "antiferromagnetic"}, "notes_on_the_results": {"notes": ["Every transition is moved up by 1.32 eV, which makes the least direct gap 2.07 eV, as in HSE06. The band gap in HSE06 is 2.01 eV, and without phonons nothing is absorbed between the two.", "The transition across r²SCAN's least direct gap is forbidden or nearly so: its Kane energy 2|p|²/m is under 0.01 eV. No transition at that point up to 3.0 eV higher has a mean Kane energy of 1 eV.", "Direct absorption that is under 1 per μm, but can still matter in a thick piece, begins at the least direct gap of 2.07 eV.", "Some polarisation reaches 1 per μm at 2.50 eV, and at 3.31 eV all of them do, a spread of 0.80 eV. The first polarisation lies at 13° from a and the last at 41° from a, 54° apart.", "Up to 9 eV, the mean ε₂, smoothed by 0.1 eV, has peaks of 1.8 at 2.8 eV, 4.0 at 4.0 eV and 2.6 at 5.9 eV.", "Light of 589 nm lies above the direct gap, so the index there is the real part of a complex one, which we haven't tested and which can change fast with the wavelength. The mean index rises by 0.3043 from 656 to 486 nm, for an Abbe number of 3.6, which doesn't count, since the crystal absorbs at or near those wavelengths.", "Sunlight (AM1.5G) offers 14.4 mA/cm² above the band gap of 2.01 eV, of which a film 500 nm thick on a mirror, with no reflection at its front, absorbs 6.4 by direct transitions. With only the radiative loss of a perfect absorber with that gap, a film's efficiency would be 9.9%. That is as uncertain as the absorption near the edge.", "The shift exceeds the gap that it corrects, so the strength of the absorption near the edge is uncertain. Where that absorption is strong, the index is uncertain too, even at long wavelengths. In a magnet one shift for all transitions is crude, and those within an ion's own shell, which colour many such crystals, are missing.", "The remaining notes are on the crystal's structure and ground state.", "Without a U, the gap in r²SCAN of a compound with moments on an open d shell can be several times too narrow."]}, "run_times": {"this_property": ["HSE06 single point with band energies (24 atoms, 36 k-points, bands at 6 k-points, spin-polarised): 45 s on 16 vCPUs (AMD EPYC).", "r²SCAN single point with independent-particle optics (24 atoms, 144 k-points, 165 bands, k·p interpolation between the k-points, spin-polarised): 2.1 min on 16 vCPUs (Intel Xeon).", "r²SCAN single point with independent-particle optics (24 atoms, 144 k-points, 1 k-point for the optics, 41 empty bands, spin-polarised): 35 s on 16 vCPUs (Intel Xeon).", "Together these used 55 vCPU-minutes."]}}